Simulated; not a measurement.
{"formula": "Bi", "space_group": "Pm-3m", "property": "plasma frequency and Fermi velocity", "method": {"name": "r²SCAN+rVV10", "program": "The DFT code and BoltzTraP2 26.3.1", "known_error": "In our tests on 28 metals, its plasma frequencies missed the measured ones by 13% in the median and were mostly too high, most of all in the magnets Fe and FeSn, at 1.7 and 2.6 times the measured."}, "notes": ["BoltzTraP2 interpolated the bands from 506 irreducible k-points. The sums over the Fermi surface are at 300 K, without spin–orbit coupling. The plasma frequency is Drude's, unscreened. All electrons are taken to have one mean free path λ, which isn't calculated. Correlations that make electrons heavier are left out.", "The remaining notes are on the crystal's structure and ground state.", "A measured crystal that otherwise matches it is reported with a distortion to a lower symmetry, which the calculated one lacks."], "structure": {"cell": {"a": 3.233}, "sites": [["Bi", "1a", 0, 0, 0]], "relaxed_in": "r²SCAN+rVV10", "starting_structure": "a calculated one from the Alexandria database"}, "values": {"plasma_frequency_eV": 11.85, "rms_fermi_velocity_1e5_m_per_s": 18.6, "resistivity_times_mean_free_path_1e-16_ohm_m2": 6.63}, "ground_state": {"method": "r²SCAN+rVV10", "program": "dft", "energy_above_hull_meV_per_atom": 53, "magnetic_order": "none"}, "notes_on_the_results": {"notes": ["On their own k-mesh, these sums have 0.52 states per eV and atom at the Fermi level.", "The remaining notes are on the crystal's structure and ground state.", "The crystal's relaxation began in space group Pmma with 2 atoms in the primitive cell, and ended within 0.03 Å of the higher symmetry of space group Pm-3m.", "The crystal lies 53 meV per atom above another structure of this formula, a measured one (COD 9009658) in space group R-3m."]}, "run_times": {"this_property": ["r²SCAN+rVV10 single point with band energies, 5 runs (1 atom, 1,372 k-points): from 4 s (bands at 91 k-points) to 10 s (bands at 320 k-points) on 4 vCPUs (AMD EPYC), summing to 31 s.", "BoltzTraP2, band interpolation and Boltzmann transport, 3 runs (1 atom, 3 bands): from 5 s (91 irreducible k-points) to 10 s (506 irreducible k-points) on 4 vCPUs (AMD EPYC), summing to 21 s.", "Together these used 3.5 vCPU-minutes."]}}